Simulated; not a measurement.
{"formula": "Cs2Pa3IrO12", "space_group": "C2/m", "property": "Mössbauer parameters", "of": {"nucleus": "193Ir"}, "method": {"name": "r²SCAN", "program": "dft", "known_error": "These runs use the DFT code's usual PAW data, as the ground state did."}, "notes": ["The hyperfine field rests on the calculated magnetic order, leaves out its orbital and dipolar parts, which can be as large, and isn't given as a value. It has hardly been tested at this nucleus, and may be several times off.", "Spin–orbit coupling is left out, which can move the gradients at and beside Pa and Ir. In our tests it moved some heavy elements' by next to nothing, and Bi's in Bi₂Se₃ by over half.", "The gradients are those of the magnetic state, whose order, uneven filling of the orbitals or slight distortion can give a site a gradient or an asymmetry that the structure's symmetry forbids.", "The gradient at Ir depends on how its open d shell is filled, which spin–orbit coupling, left out here, can change. In our tests on four salts of Fe with nearly degenerate d orbitals, the splittings were mostly 1.6 to 3 times too large.", "The remaining notes are on the crystal's structure and ground state.", "Few compounds of Pa have been made, so a missing competing phase is likelier than usual.", "The magnetic orders were compared without spin–orbit coupling, which is strong on Ir, and can change which is lowest.", "r²SCAN can choose the wrong magnetic order, or give one to a crystal that really has none."], "caution": "The crystal's structure or ground state is in some doubt; see the notes after the results.", "values": {"sites": {"Ir": {"isomer_shift_mm_per_s": 1.68, "quadrupole_splitting_mm_per_s": -2.28, "Vzz_1e21_V_per_m2": -14.8, "asymmetry": 0.05, "Vzz_axis": "along c", "contact_hyperfine_field_T": null}}}, "structure": {"cell": {"a": 13.43, "b": 8.06, "c": 7.832, "beta": 124.3}, "sites": [["Cs", "4i", 0.3503, 0, 0.0668], ["Pa", "2a", 0, 0, 0], ["Pa", "4f", 0.25, 0.25, 0.5], ["Ir", "2c", 0, 0, 0.5], ["O", "4i", 0.0521, 0, 0.7849], ["O", "4i", 0.3171, 0, 0.573], ["O", "8j", 0.1139, 0.1639, 0.565], ["O", "8j", 0.1338, 0.1902, 0.1826]], "relaxed_in": "r²SCAN", "starting_structure": "a calculated one from the Alexandria database"}, "ground_state": {"method": "r²SCAN", "program": "dft", "energy_above_hull_meV_per_atom": 51, "magnetic_order": "antiferromagnetic"}, "notes_on_the_results": {"notes": ["The parameters are for atoms at rest. Velocities are for the γ ray of 73 keV. The splitting has the sign of eQVzz, for the ground level's tabulated quadrupole moment Q of +751 mb (Stone, IAEA, INDC(NDS)-0833, 2021).", "At Ir the calculation gives a contact hyperfine field of size 57.6 T.", "By Löwdin's projections in the DFT code, Ir's d orbitals hold 6.39 electrons, and dxy + dx²−y² − (dxz + dyz)/2 − dz² is −0.32, with z along the axis of Vzz. These counts move charge from anions to cations, so they compare only between sites with like neighbours, and to about 0.03 electron. A positive imbalance makes Vzz more positive, but uneven p orbitals, which aren't counted, often outweigh it.", "The isomer shift is against Ir metal, from the density at the nucleus by a straight line that is fitted to the measured shifts of 7 sites. So few sites make the known error itself unsure, and five of them are complex ions, which we calculated in salts of our own choice.", "The remaining notes are on the crystal's structure and ground state.", "The crystal's relaxation began in space group R-3m with 18 atoms in the primitive cell, and didn't keep that symmetry.", "Against the structure on which the magnetic orders were first compared, the lowest one's relaxation strains the crystal by up to 1.1% and shifts atoms by up to 0.38 Å.", "Without a U, the gap in r²SCAN of a compound with moments on an open d shell can be several times too narrow.", "We don't give the band gap with spin–orbit coupling, which is in doubt."]}, "run_times": {"this_property": ["r²SCAN single point with electric field gradients (72 atoms, 128 k-points, spin-polarised): 12 min on 60 vCPUs (Intel Xeon).", "r²SCAN single point (72 atoms, 128 k-points, spin-polarised): 15 min on 32 vCPUs (Intel Xeon).", "Together these used 20 vCPU-hours."]}}